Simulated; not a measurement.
{"material": "amorphous SiO₂/largely crystalline HfO₂ with an oxide layer of 75% Al and 25% Sn", "family": "dipole layers between amorphous silica and largely crystalline hafnia", "design": {"dopant": "Sn", "codopant": "Al", "share": 75}, "added_cations_1e14_per_cm2": {"Al": 5.44, "Sn": 1.81}, "method": "Learned potentials made this structure. NEP89 quenched the two films, and PET-MAD relaxed them, and then, with every mass set to 25 u, melted the middle of the stack at 5000 K, held it at 3200 K for 4.5 ps, cooled it to 1400 K in 9 ps and then to 100 K, and relaxed it. r²SCAN at 500 eV (PAW, Γ point, dipole correction) then relaxed it for up to 12 steps, towards 0.12 eV/Å. Atoms tagged 0 stayed where the potentials put them, and those tagged 2 moved as one body. The undoped stacks' and crystalline oxides' values were calculated beforehand in the DFT code, with the same PAW files. A threshold shift is the vacuum step of a blank, which is the same stack with a layer of HfO₂, less this stack's.", "check_against_measurements": "This method missed its check: for six elements, differences between mean shifts were 0.32 V off, where 0.25 was allowed and predicting no change gives 0.44. That supports a large change's direction, and not its size. The other quantities are unchecked. Measured with Al alone, in other stacks: +40 mV for each 10¹⁴/cm² (Suarez-Segovia et al., IEEE Electron Device Letters), and +0.12 V for 0.56 nm of its oxide (Zheng et al., IEEE Transactions on Electron Devices, 2022). No measured shift was compared for Sn.", "limits": "There is no silicon channel, gate metal or fixed charge, and the layer was put at the interface by hand. The potentials have no explicit long-range electrostatics. PET-MAD's energies favour large dipoles more than r²SCAN's do, so it probably exaggerates differences between layers. The slab's free faces can set its gap. The melt's height is fixed by an assumed volume for each oxide, which the added thickness mostly repeats.", "note": "This is one small glass. Its step scatters from glass to glass by 0.6 to 1.2 V, depending on the layer, so only the mean of many is a prediction. A state's shares are as the DFT code divides it among the atoms, and another division would give other shares.", "zero_of_the_shifts": "The blank only adds HfO₂ to HfO₂, which should shift nothing, yet its vacuum step lies 0.26 ± 0.05 V from that of the stack with no layer, for an unknown cause. So the zero of these shifts is unsure by about that much, and those from the blank were mostly more negative than the measured ones. This layer's mean shift is negative from the blank and positive from the stack with no layer, so the calculation doesn't show which way it moves a threshold.", "threshold_shift_of_all_cells_V": {"mean": -0.05, "standard_error": 0.076, "cells": 117, "mean_from_the_stack_with_no_layer": 0.253}, "r2SCAN": {"vacuum_step_hafnia_less_silica_eV": -2.461, "slab_gap_eV": 0.929, "highest_filled_state_shares": {"O": 0.95, "Si": 0.04, "Hf": 0.0, "Sn": 0.0, "Al": 0.01}, "lowest_empty_state_shares": {"O": 0.55, "Si": 0.05, "Hf": 0.0, "Sn": 0.39, "Al": 0.02}, "threshold_shift_V": 0.836, "largest_force_left_eV_per_angstrom": 0.506, "dopants": {"Al": {"effective_coordination_number": 4.43, "oxygen_bond_angstrom": 1.814, "share_of_its_oxygens_on_Si": 0.64, "share_of_its_oxygens_on_Hf": 0.48}, "Sn": {"effective_coordination_number": 5.26, "oxygen_bond_angstrom": 2.081, "share_of_its_oxygens_on_Si": 0.8, "share_of_its_oxygens_on_Hf": 0.2}}, "Si_O_Si_bridges": 36, "oxygens_on_one_Si": 24, "O_O_bonds": 0}, "structure_from_the_learned_potentials": {"cell_angstrom": [10.5, 10.5, 29.0], "elements": "O Si O O O O O O O O O O O Si Si Si O O Si Si O O O O Si Si O Si Si O Si O Si O O O O Si O Si Si O O O Si O O O O O Si O O O O O O O Si O Si O Si O O Si Si Si Si O O O O Hf O O O Hf O O O Hf O O Hf O O Hf Hf O O Hf O O O O Hf O O O O Hf Hf O Hf O Hf Hf O Hf O O O Hf O O Hf O O Hf O O O Hf Hf O Hf O O O O Hf Hf O O Hf O O O O O Hf O O O O O Sn O Al O Al Al Al O O Sn O Al O Al O O O O", "tags": "100110001110111100110010000011100110110001111101011010011110000111001100121121222111221122211111122121222221211212221121221121112212211221112221111111111111111111111", "positions_angstrom": [[2.389, 2.831, 11.699], [8.002, 7.991, 6.227], [7.133, 3.147, 7.598], [7.798, 6.696, 9.732], [0.311, 3.577, 10.391], [8.863, 3.274, 5.69], [6.727, 7.056, 5.84], [1.797, 2.548, 8.677], [6.931, 8.952, 15.728], [4.182, 3.67, 13.416], [3.196, 7.824, 10.111], [3.029, 1.208, 6.763], [1.522, 0.128, 15.156], [7.274, 1.72, 14.136], [0.226, 3.951, 14.183], [3.861, 7.477, 14.669], [7.755, 9.486, 5.565], [6.931, 1.698, 5.341], [3.786, 2.461, 12.424], [0.45, 9.784, 10.33], [6.109, 5.636, 7.973], [7.339, 0.576, 7.701], [0.617, 4.604, 12.736], [2.779, 5.827, 8.578], [5.842, 5.8, 6.386], [6.678, 1.872, 8.468], [9.803, 2.257, 8.146], [6.895, 0.259, 6.142], [3.198, 9.359, 9.575], [9.476, 9.734, 14.775], [7.921, 9.282, 14.418], [10.271, 7.116, 8.358], [10.006, 3.238, 6.827], [7.064, 0.076, 13.865], [7.201, 1.83, 9.95], [5.298, 10.439, 6.145], [6.852, 4.381, 10.442], [1.454, 4.129, 11.433], [10.113, 4.796, 7.273], [2.876, 5.554, 6.979], [8.895, 7.682, 9.016], [0.107, 2.356, 14.075], [5.828, 1.988, 14.919], [3.634, 10.187, 10.871], [9.077, 5.704, 15.968], [10.072, 0.011, 17.491], [8.03, 8.326, 7.811], [2.432, 5.386, 11.021], [1.516, 6.285, 6.394], [5.024, 2.214, 11.492], [2.909, 0.885, 14.888], [4.183, 9.732, 8.31], [7.459, 2.595, 12.832], [0.881, 2.665, 6.178], [4.234, 6.1, 6.255], [9.617, 8.818, 10.045], [2.031, 7.387, 17.742], [1.617, 9.59, 9.187], [3.395, 6.239, 10.011], [3.01, 3.944, 6.785], [10.464, 6.344, 6.934], [6.355, 4.455, 5.57], [4.367, 0.51, 7.348], [8.223, 8.047, 13.459], [0.09, 0.883, 10.202], [6.476, 5.668, 9.594], [2.219, 2.569, 7.097], [7.271, 3.165, 5.985], [0.353, 2.272, 9.411], [4.995, 6.074, 10.2], [9.401, 7.14, 5.928], [5.075, 1.674, 8.251], [10.35, 6.753, 15.857], [9.178, 10.183, 23.231], [5.266, 9.894, 18.088], [0.386, 10.156, 19.86], [5.678, 8.719, 21.838], [9.062, 6.36, 19.475], [2.178, 0.942, 21.651], [2.179, 3.468, 21.84], [7.428, 0.976, 23.607], [5.895, 0.244, 16.213], [2.301, 2.638, 18.333], [5.546, 6.873, 17.823], [7.427, 7.601, 22.128], [3.926, 6.227, 23.599], [3.611, 4.913, 19.68], [4.918, 3.952, 15.238], [2.178, 10.184, 23.232], [3.929, 9.035, 23.659], [9.176, 0.937, 21.648], [6.018, 0.742, 19.519], [7.422, 2.11, 20.061], [1.538, 4.947, 17.597], [9.224, 4.868, 17.417], [9.37, 7.762, 18.158], [7.328, 3.474, 17.886], [3.928, 0.977, 23.603], [2.178, 8.718, 21.84], [0.561, 7.508, 20.025], [5.679, 6.194, 21.646], [1.976, 6.046, 19.445], [3.928, 2.352, 22.132], [9.178, 3.462, 21.843], [5.678, 4.936, 23.228], [7.425, 3.787, 23.658], [3.926, 7.603, 22.129], [0.145, 3.503, 18.373], [7.427, 9.035, 23.654], [3.96, 8.379, 18.038], [4.024, 1.851, 19.905], [0.429, 3.784, 23.658], [5.599, 3.879, 18.848], [5.679, 10.186, 23.231], [9.18, 8.714, 21.84], [0.425, 6.225, 23.608], [9.173, 0.759, 19.446], [3.904, 7.477, 19.879], [9.181, 6.186, 21.647], [2.086, 0.97, 19.544], [2.172, 6.191, 21.649], [3.929, 3.786, 23.657], [6.636, 4.124, 16.188], [0.488, 8.85, 18.31], [0.428, 7.597, 22.133], [8.27, 1.636, 15.446], [5.734, 5.842, 19.541], [5.048, 6.244, 14.811], [0.429, 9.034, 23.659], [7.427, 6.228, 23.599], [3.84, 4.071, 16.919], [2.178, 4.935, 23.231], [7.427, 2.35, 22.133], [3.662, 8.511, 13.429], [0.239, 4.996, 19.77], [0.428, 2.349, 22.132], [5.678, 3.469, 21.837], [9.007, 2.352, 18.187], [7.323, 7.254, 20.101], [0.394, 2.172, 19.986], [5.681, 0.943, 21.65], [9.178, 4.934, 23.231], [0.426, 0.974, 23.603], [7.607, 10.097, 19.507], [4.077, 0.1, 15.659], [7.611, 4.956, 19.311], [9.352, 4.666, 14.732], [10.33, 7.935, 13.639], [2.536, 9.87, 18.447], [6.654, 2.826, 11.253], [1.142, 9.514, 11.818], [1.46, 6.107, 16.19], [2.163, 3.412, 16.482], [3.904, 3.459, 18.692], [3.058, 2.393, 15.37], [6.288, 1.622, 17.671], [10.229, 1.012, 15.598], [0.574, 2.541, 16.648], [2.9, 9.731, 12.363], [4.49, 8.192, 16.038], [6.142, 7.182, 16.1], [2.433, 6.913, 15.037], [3.273, 0.922, 13.233], [1.428, 4.509, 15.194], [7.713, 6.486, 15.93]]}, "structure_after_r2SCAN": {"cell_angstrom": [10.5, 10.5, 29.0], "elements": "O Si O O O O O O O O O O O Si Si Si O O Si Si O O O O Si Si O Si Si O Si O Si O O O O Si O Si Si O O O Si O O O O O Si O O O O O O O Si O Si O Si O O Si Si Si Si O O O O Hf O O O Hf O O O Hf O O Hf O O Hf Hf O O Hf O O O O Hf O O O O Hf Hf O Hf O Hf Hf O Hf O O O Hf O O Hf O O Hf O O O Hf Hf O Hf O O O O Hf Hf O O Hf O O O O O Hf O O O O O Sn O Al O Al Al Al O O Sn O Al O Al O O O O", "tags": "100110001110111100110010000011100110110001111101011010011110000111001100121121222111221122211111122121222221211212221121221121112212211221112221111111111111111111111", "positions_angstrom": [[2.229, 3.094, 11.637], [8.002, 7.991, 6.227], [7.133, 3.147, 7.598], [7.788, 6.76, 9.766], [0.24, 3.734, 10.254], [8.863, 3.274, 5.69], [6.727, 7.056, 5.84], [1.797, 2.548, 8.677], [6.69, 9.572, 15.355], [4.081, 4.128, 13.135], [3.196, 7.97, 10.112], [3.029, 1.208, 6.763], [1.274, 0.666, 14.945], [7.084, 2.143, 13.899], [-0.0, 4.554, 13.924], [3.536, 8.047, 14.393], [7.755, 9.486, 5.565], [6.931, 1.698, 5.341], [3.686, 2.832, 12.269], [0.302, 9.868, 10.294], [6.109, 5.636, 7.973], [7.339, 0.576, 7.701], [0.417, 5.057, 12.448], [2.779, 5.827, 8.578], [5.842, 5.8, 6.386], [6.678, 1.872, 8.468], [9.803, 2.257, 8.146], [6.895, 0.259, 6.142], [3.104, 9.459, 9.512], [9.372, 10.313, 14.705], [7.834, 9.835, 14.152], [10.271, 7.116, 8.358], [10.006, 3.238, 6.827], [7.137, 0.564, 13.364], [7.165, 1.849, 9.971], [5.298, 10.439, 6.145], [6.79, 4.463, 10.329], [1.329, 4.401, 11.276], [10.113, 4.796, 7.273], [2.876, 5.554, 6.979], [8.895, 7.682, 9.016], [-0.147, 2.946, 13.864], [5.598, 2.377, 14.632], [3.327, 10.531, 10.69], [8.744, 6.372, 15.54], [9.885, 0.859, 17.298], [8.03, 8.326, 7.811], [2.397, 5.594, 10.978], [1.516, 6.285, 6.394], [4.914, 2.392, 11.404], [2.692, 1.437, 14.782], [4.183, 9.732, 8.31], [7.342, 3.114, 12.702], [0.881, 2.665, 6.178], [4.234, 6.1, 6.255], [9.546, 8.864, 10.062], [1.709, 8.166, 17.354], [1.474, 9.569, 9.214], [3.397, 6.38, 9.957], [3.01, 3.944, 6.785], [10.464, 6.344, 6.934], [6.355, 4.455, 5.57], [4.367, 0.51, 7.348], [8.467, 8.645, 13.229], [0.098, 0.982, 10.282], [6.448, 5.779, 9.557], [2.219, 2.569, 7.097], [7.271, 3.165, 5.985], [0.342, 2.353, 9.392], [4.99, 6.243, 10.177], [9.401, 7.14, 5.928], [5.075, 1.674, 8.251], [10.046, 7.486, 15.311], [8.873, 11.046, 22.943], [5.065, 10.546, 17.923], [0.101, 10.98, 19.64], [5.373, 9.582, 21.549], [8.76, 7.233, 19.177], [1.873, 1.805, 21.363], [1.874, 4.33, 21.551], [7.124, 1.839, 23.318], [5.707, 0.896, 16.104], [1.987, 3.422, 18.043], [5.284, 7.61, 17.529], [7.122, 8.464, 21.839], [3.622, 7.09, 23.31], [3.288, 5.69, 19.381], [4.69, 4.484, 14.967], [1.874, 11.047, 22.944], [3.624, 9.898, 23.37], [8.871, 1.799, 21.36], [5.736, 1.504, 19.301], [7.104, 2.946, 19.75], [1.285, 5.734, 17.287], [8.977, 5.685, 17.019], [9.173, 8.527, 17.749], [7.024, 4.221, 17.661], [3.624, 1.84, 23.314], [1.874, 9.58, 21.552], [0.272, 8.346, 19.728], [5.374, 7.056, 21.358], [1.698, 6.852, 19.175], [3.623, 3.215, 21.843], [8.873, 4.325, 21.554], [5.373, 5.799, 22.939], [7.12, 4.649, 23.369], [3.622, 8.466, 21.841], [-0.145, 4.331, 18.08], [7.122, 9.898, 23.366], [3.647, 9.165, 17.741], [3.732, 2.665, 19.601], [0.125, 4.646, 23.369], [5.302, 4.7, 18.574], [5.374, 11.048, 22.943], [8.875, 9.577, 21.551], [0.121, 7.088, 23.319], [8.901, 1.607, 19.218], [3.567, 8.27, 19.547], [8.877, 7.049, 21.358], [1.777, 1.781, 19.28], [1.868, 7.054, 21.36], [3.624, 4.649, 23.369], [6.406, 4.688, 15.854], [0.242, 9.662, 18.102], [0.123, 8.46, 21.844], [7.958, 2.005, 15.296], [5.465, 6.642, 19.275], [4.536, 6.723, 14.606], [0.124, 9.896, 23.37], [7.123, 7.09, 23.31], [3.59, 4.716, 16.617], [1.873, 5.798, 22.942], [7.122, 3.212, 21.844], [3.665, 8.992, 13.121], [-0.065, 5.846, 19.442], [0.124, 3.212, 21.843], [5.373, 4.332, 21.548], [8.73, 3.166, 17.896], [7.031, 8.094, 19.783], [0.101, 3.018, 19.697], [5.376, 1.806, 21.362], [8.873, 5.797, 22.943], [0.121, 1.837, 23.314], [7.363, 10.921, 19.241], [3.796, 0.753, 15.737], [7.357, 5.791, 18.963], [9.108, 5.278, 14.397], [10.42, 8.855, 13.746], [2.265, 10.635, 18.231], [6.56, 2.973, 11.126], [0.938, 9.617, 12.028], [1.144, 6.859, 15.906], [1.907, 4.124, 16.206], [3.618, 4.217, 18.427], [2.729, 2.997, 15.099], [5.956, 2.368, 17.438], [9.996, 1.732, 15.44], [0.274, 3.364, 16.344], [2.827, 10.232, 12.267], [4.15, 8.778, 15.729], [5.816, 7.815, 15.819], [1.87, 7.91, 14.586], [3.162, 1.32, 13.161], [1.214, 5.262, 14.887], [7.353, 7.108, 15.446]]}, "run_times": ["melt and quench of 2 cells with the learned potential PET-MAD, 64 runs (165 atoms): 2,051 to 6,573 s each on 4 vCPUs (AMD EPYC, Intel Xeon).", "r²SCAN relaxation, 127 runs (165 atoms): 98 to 1,062 s each on 16 vCPUs (AMD EPYC, Intel Xeon).", "HSE06 single point, 3 runs (165 atoms): 389 to 684 s each on 16 vCPUs (AMD EPYC)."]}